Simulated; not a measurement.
{"material": "amorphous B₃₆Si₃₃Al₃₁ oxynitride with 36% N", "family": "silicate glasses and oxynitrides", "design": {"base": "B", "second": "Si", "second_percent": 33, "third": "Al", "third_percent": 31, "fourth": null, "fourth_percent": 0, "nitrogen": 36}, "nominal_atomic_percent": {"Al": 12.86, "B": 14.93, "N": 21.07, "O": 37.46, "Si": 13.69}, "method": "One cell of this glass, which learned potentials quenched from the melt and DFT then relaxed. One cell's values scatter about the glass's. Springs kept the hot anions from pairing. So fast a quench leaves more disorder than a real glass has, and the composition may really crystallise or unmix. VASP then calculated the cells in r²SCAN+rVV10 at one k-point, without spin. A cell counts as relaxed if no force is over 0.15 eV/Å. A learned potential proposes how the ions follow a strain or a field, and directions in which it slides are pinned. That can leave one cell's modulus a fifth too high. The moduli are Voigt's averages, an upper bound. Neighbours are counted within 1.32 times the cation's usual distance to its three nearest anions, and their means are over the cations. The mean bond length averages each kind of bond's median. The formation energy is from the elements' crystals and molecules, whose runs had their own cutoff and k-meshes, with no correction. The electrons' responses are plain r²SCAN's. The spectrum is of independent electrons on a finer mesh, with the empty bands raised by HSE06's shift. Tauc's line is fitted where α is 30,000 to 200,000 per cm, and no gap is given where it ends well below the cells' lowest transitions. The index is at 633 nm, from ε∞ in a finite field, with that spectrum's dispersion.", "check_against_measurements": {"summary": "Against measurements on dense films and bulk glasses of oxides and oxynitrides, this method's mean error, and its root-mean-square error in a change, were: density 1% low and 5% (45 cases); Young's modulus 18% low and 21% (29 cases); index 1% high and 3% (34 cases); dielectric constant κ 3% low and 37% (76 cases); Tauc gap 13% low and 23% (31 cases, and 1 with no value). Over amorphous materials of all sorts, they were 1% high and 2% for 50 bond lengths, and 1% high and 13% for 53 coordination numbers. No formation energy or thermal conductivity was compared.", "properties": {"density": {"bar": "met", "least_change_taken_as_resolved": "12%"}, "Young's modulus": {"bar": "missed, with an error in a change of 21% (23% among films), against a bar of 11% and 64% for predicting no change", "least_change_taken_as_resolved": "26%"}, "refractive index": {"bar": "missed, with an error in a change of 4.1% among films, against a bar of 3.5% and 19% for predicting no change", "least_change_taken_as_resolved": "7%"}, "dielectric constant κ": {"bar": "missed, with an error in a change of 37% (45% among films), against a bar of 15% and 90% for predicting no change", "least_change_taken_as_resolved": "57%"}, "Tauc gap": {"bar": "missed, with an error in a change of 23%, against a bar of 9% and 39% for predicting no change", "least_change_taken_as_resolved": "26%"}, "mean bond length": {"bar": "missed, with an error in a change of 2.7% among films, against a bar of 2% and 22% for predicting no change", "least_change_taken_as_resolved": "4%"}, "mean coordination number": {"bar": "missed, with an error in a change of 13% (15% among films), against a bar of 10% and 69% for predicting no change", "least_change_taken_as_resolved": "17%"}}}, "atoms_in_the_cell": {"Al": 12, "B": 15, "N": 21, "O": 37, "Si": 14}, "density_g_per_cm3": 2.574, "youngs_modulus_gpa": 111.916, "mean_coordination": 3.707, "mean_bond_length_angstrom": 1.645, "formation_energy_ev_per_atom": -2.129, "static_dielectric_constant": 6.148, "refractive_index": 1.714, "bulk_modulus_gpa": 63.556, "shear_modulus_gpa": 46.38, "electronic_dielectric_constant": 2.882, "hse06_gap_between_levels_at_gamma_ev": 5.247, "failures": [], "structure_from_the_learned_potential": {"cubic_cell_side_angstrom": 10.464, "positions_angstrom": {"Al": [[6.124, 8.454, 7.936], [6.291, 4.413, 7.804], [6.848, 5.082, 4.993], [2.972, 1.611, 10.153], [8.774, 6.01, 3.649], [9.251, 5.247, 6.896], [2.966, 8.182, 7.736], [0.727, 0.289, 8.294], [5.156, 2.428, 1.765], [4.634, 7.357, 1.829], [4.165, 4.735, 3.633], [3.038, 7.449, 4.489]], "B": [[9.276, 9.808, 9.903], [1.258, 9.967, 0.511], [0.224, 2.41, 2.907], [6.804, 7.89, 5.006], [1.447, 6.349, 9.632], [5.235, 1.856, 7.896], [6.362, 6.77, 10.4], [1.659, 7.868, 1.032], [7.271, 0.214, 8.394], [0.524, 6.51, 5.141], [5.762, 10.097, 1.936], [3.585, 9.328, 0.832], [6.268, 4.807, 1.642], [4.507, 3.69, 5.969], [3.749, 10.273, 8.242]], "N": [[1.004, 3.267, 3.825], [5.852, 6.161, 1.023], [1.569, 7.341, 8.598], [3.417, 7.217, 6.228], [5.501, 4.074, 2.567], [4.92, 9.148, 1.292], [5.194, 0.505, 2.996], [3.518, 3.408, 4.986], [6.896, 7.404, 9.351], [5.115, 3.094, 7.156], [8.027, 0.073, 9.622], [2.654, 10.312, 0.33], [4.472, 9.076, 8.338], [9.298, 6.83, 7.82], [0.098, 0.081, 10.215], [5.105, 5.016, 5.431], [1.067, 6.704, 0.564], [8.997, 5.934, 10.444], [7.296, 6.736, 4.374], [1.32, 2.213, 9.515], [0.016, 4.026, 7.533]], "O": [[9.829, 3.524, 10.167], [10.419, 4.964, 2.243], [2.552, 1.078, 4.022], [0.955, 8.963, 1.417], [6.861, 9.223, 4.569], [4.808, 0.246, 5.365], [6.272, 1.847, 0.562], [8.014, 4.163, 3.975], [4.212, 6.676, 3.396], [1.474, 6.243, 4.147], [9.363, 7.125, 2.448], [6.066, 7.619, 6.255], [3.049, 7.96, 0.958], [9.923, 1.359, 7.767], [5.212, 5.84, 7.93], [7.191, 1.547, 4.547], [4.083, 1.186, 8.539], [0.733, 2.095, 1.684], [0.734, 7.505, 5.995], [7.504, 4.266, 1.265], [9.849, 5.737, 5.148], [9.459, 1.954, 3.287], [2.405, 10.088, 7.866], [3.706, 2.48, 0.91], [7.567, 4.81, 6.598], [7.249, 9.686, 7.489], [6.455, 1.338, 8.175], [1.324, 2.023, 6.143], [10.426, 9.332, 7.63], [9.347, 8.46, 9.987], [9.151, 2.743, 5.737], [8.873, 1.722, 0.877], [7.376, 4.144, 9.125], [7.121, 10.215, 1.714], [2.78, 4.835, 2.479], [1.616, 5.002, 9.459], [3.157, 9.064, 3.878]], "Si": [[3.783, 0.06, 4.046], [10.05, 6.291, 1.262], [8.611, 7.168, 9.325], [10.348, 2.507, 6.768], [10.403, 1.846, 0.255], [6.208, 0.261, 4.475], [0.702, 3.749, 9.05], [0.226, 7.778, 7.584], [2.159, 2.454, 4.808], [7.538, 0.891, 0.581], [8.348, 4.369, 10.349], [8.429, 2.591, 4.339], [4.831, 6.382, 6.458], [1.349, 4.752, 3.094]]}}, "structure_relaxed_by_dft": {"cubic_cell_side_angstrom": 10.443, "positions_angstrom": {"Al": [[6.13, 8.435, 7.907], [6.278, 4.399, 7.809], [6.836, 5.093, 4.999], [2.983, 1.608, 10.129], [8.758, 6.0, 3.627], [9.236, 5.239, 6.879], [2.962, 8.178, 7.711], [0.734, 0.309, 8.288], [5.137, 2.404, 1.781], [4.63, 7.326, 1.818], [4.153, 4.718, 3.622], [3.037, 7.437, 4.474]], "B": [[9.264, 9.784, 9.892], [1.269, 9.949, 0.514], [0.214, 2.412, 2.899], [6.782, 7.875, 4.979], [1.463, 6.336, 9.608], [5.234, 1.854, 7.879], [6.356, 6.748, 10.375], [1.672, 7.839, 1.028], [7.278, 0.207, 8.367], [0.521, 6.513, 5.13], [5.762, 10.082, 1.931], [3.598, 9.3, 0.822], [6.256, 4.775, 1.641], [4.487, 3.68, 5.961], [3.753, 10.251, 8.238]], "N": [[0.985, 3.268, 3.827], [5.85, 6.134, 1.022], [1.57, 7.341, 8.584], [3.406, 7.207, 6.212], [5.49, 4.044, 2.564], [4.93, 9.123, 1.294], [5.167, 0.52, 2.982], [3.492, 3.395, 4.985], [6.882, 7.382, 9.317], [5.107, 3.087, 7.142], [8.012, 0.063, 9.607], [2.664, 10.284, 0.317], [4.48, 9.06, 8.318], [9.281, 6.821, 7.804], [0.101, 0.086, 10.207], [5.085, 5.01, 5.413], [1.072, 6.679, 0.561], [8.971, 5.912, 10.422], [7.279, 6.734, 4.344], [1.336, 2.197, 9.474], [0.02, 4.021, 7.513]], "O": [[9.843, 3.517, 10.143], [10.379, 4.953, 2.247], [2.507, 1.074, 4.008], [0.966, 8.937, 1.41], [6.808, 9.214, 4.555], [4.768, 0.273, 5.356], [6.24, 1.824, 0.561], [7.994, 4.172, 3.973], [4.202, 6.658, 3.385], [1.473, 6.238, 4.135], [9.359, 7.13, 2.441], [6.06, 7.586, 6.247], [3.064, 7.921, 0.935], [9.877, 1.365, 7.785], [5.181, 5.813, 7.921], [7.154, 1.556, 4.546], [4.085, 1.189, 8.542], [0.739, 2.094, 1.681], [0.731, 7.509, 5.984], [7.507, 4.239, 1.279], [9.823, 5.737, 5.137], [9.423, 1.958, 3.271], [2.402, 10.069, 7.853], [3.687, 2.472, 0.926], [7.546, 4.817, 6.602], [7.26, 9.659, 7.453], [6.451, 1.322, 8.143], [1.3, 1.998, 6.143], [10.401, 9.333, 7.627], [9.335, 8.435, 9.983], [9.113, 2.732, 5.729], [8.852, 1.744, 0.854], [7.365, 4.102, 9.12], [7.126, 10.208, 1.732], [2.77, 4.818, 2.466], [1.652, 4.99, 9.422], [3.142, 9.049, 3.857]], "Si": [[3.75, 0.074, 4.028], [10.029, 6.283, 1.253], [8.592, 7.153, 9.309], [10.302, 2.498, 6.766], [10.395, 1.847, 0.247], [6.172, 0.274, 4.465], [0.734, 3.744, 9.017], [0.225, 7.777, 7.577], [2.131, 2.449, 4.808], [7.525, 0.89, 0.577], [8.344, 4.336, 10.339], [8.395, 2.594, 4.325], [4.811, 6.365, 6.447], [1.341, 4.746, 3.09]]}}, "run_times": ["melt and quench on the learned potential PET-MAD-S 1.6 (with VASP's single points, to correct its pressure), 6 runs (99 to 101 atoms): 4,936 to 6,762 s each on 4 vCPUs (AMD EPYC, Intel Xeon).", "r²SCAN+rVV10 relaxation in VASP, 6 runs (99 to 101 atoms): 196 to 390 s each on 16 vCPUs (AMD EPYC, Intel Xeon).", "r²SCAN response to a field in VASP, 4 runs (99 to 101 atoms): 880 to 1,344 s each on 16 vCPUs (AMD EPYC).", "r²SCAN+rVV10 force constants in VASP, 4 runs (99 to 101 atoms): 413 to 624 s each on 16 vCPUs (AMD EPYC).", "r²SCAN+rVV10 elastic constants in VASP, 6 runs (99 to 101 atoms): 662 to 1,055 s each on 16 vCPUs (AMD EPYC, Intel Xeon).", "HSE06 levels in VASP, 4 runs (99 to 101 atoms): 85 to 147 s each on 16 vCPUs (AMD EPYC, Intel Xeon).", "r²SCAN optical spectrum in VASP, 4 runs (99 to 101 atoms): 324 to 653 s each on 16 vCPUs (AMD EPYC, Intel Xeon)."]}